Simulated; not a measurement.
{"formula": "K2Li2PdO4", "space_group": "C2/m", "property": "spin–orbit splittings at the band edges", "method": {"name": "r²SCAN with spin–orbit coupling", "program": "dft", "known_error": "In our tests on 11 semiconductors with no atom heavier than tellurium, r²SCAN's split-off energies were typically 5% under the measured ones (in Carrier and Wei, arXiv:cond-mat/0403409), while its gaps are usually too narrow, and its spin splittings have had only one test against measurement (Sakano et al., arXiv:1205.3005)."}, "notes": ["The bands, and so the gap, were made self-consistent with spin–orbit coupling, with no atom moved.", "The crystal has an inversion, which with time reversal keeps every level twofold, so no band's spins are split.", "Coordinates of k are in the reciprocal axes of the conventional cell.", "The remaining notes are on the crystal's structure and ground state.", "In our tests on compounds of Rh, Ir, Pd, Pt or Au with oxygen or a halogen, the gap in r²SCAN was typically 30 to 50% narrower than HSE06's, which may itself be too wide."], "structure": {"cell": {"a": 11.755, "b": 3.228, "c": 5.978, "beta": 108.87}, "sites": [["K", "4i", 0.1372, 0, 0.5521], ["Li", "4i", 0.3213, 0, 1.0014], ["Pd", "2a", 0, 0, 0], ["O", "4i", 0.1858, 0, 0.1469], ["O", "4i", 0.4842, 0, 0.205]], "relaxed_in": "r²SCAN", "starting_structure": "a calculated one from the Alexandria database"}, "values": {"r²SCAN_gap_without_the_coupling_eV": 1.26, "r²SCAN_gap_with_the_coupling_eV": 1.24, "valence_top_at": "zone-boundary point k = (1, 0, 0)", "conduction_bottom_at": "near k = (0.03, 0.47, −0.5)", "valence_spin_splitting_meV": 0, "valence_spin_splitting_coefficient_α_eV_Å": 0, "conduction_spin_splitting_meV": 0, "conduction_spin_splitting_coefficient_α_eV_Å": 0}, "ground_state": {"method": "r²SCAN", "program": "dft", "energy_above_hull_meV_per_atom": 0, "magnetic_order": "none"}, "notes_on_the_results": {"notes": ["Without the coupling, neither edge is a threefold level that lies clear of the other bands, so no split-off energy is given."]}, "run_times": {"this_property": ["r²SCAN+SOC single point with band energies (9 atoms, 96 k-points, with a search for the band edges over many further k-points): 9 s on 16 vCPUs (Intel Xeon)."]}}